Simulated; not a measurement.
{"formula": "Pb7Bi4Se13", "space_group": "C2/m", "property": "relaxed structure and ground state", "method": {"name": "r²SCAN+D3", "program": "dft", "in_general": "The crystal is relaxed with density functional theory in a plane-wave PAW code, using r²SCAN+D3, with spin. That is r²SCAN, a meta-GGA functional, with the D3(BJ) correction for dispersion forces. DFT starts from a learned potential's guess (PET-MAD or PET-OMat) where that lies near the starting structure, and from the starting structure too where the guess goes far. A few collinear magnetic orders are tried wherever a moment survives, and the relaxation keeps the starting symmetry unless such an order lowers it. All this is at 0 K, for perfectly ordered crystals, without zero-point energy, spin–orbit coupling or a Hubbard U. D3 adds an attraction between pairs of atoms, whose strength goes by their elements and their numbers of neighbours. It is used with Becke–Johnson damping and without its three-body term. D4 has one, but its pair terms differ too, since they depend on charges and have other fitted numbers. In the binding between layers, chains or molecules, that difference outweighed the triples in about half of 38 crystals that we compared. For some elements the pairs' strength can change abruptly with the number of neighbours, which put steps of up to 75 meV per atom in the energies of their measured crystals as we scaled the cells. Such steps turned up with Cr, Mn, Fe, Co, Ni, Ge, Mo, Tc, Ru, Pd, In, Sn, W, Re, Tl and Pb, though seldom with some of them.", "caveats": ["Spin–orbit coupling, which is left out, may narrow or close this gap. In our tests on 266 insulators with bismuth, pooled over methods from PBE and r²SCAN to hybrids and G₀W₀, it took 0.45 eV off the gap in the median, and up to 1.7.", "The real crystal has Pb and Bi partly mixed. This is an ordered model of it."]}, "notes": ["The dispersion term of r²SCAN+D3 can change abruptly with an atom's number of neighbours. As we scaled measured crystals' cells, this put steps of up to 6 meV per atom in the energies of some with Pb. We didn't check this crystal or its elements' references for such a step. One could make its cell and energy wrong."], "values": {"volume_Å3_per_atom": 29.14, "density_g_per_cm3": 7.87, "formation_energy_eV_per_atom": -0.573, "band_gap_eV": 0.81, "least_direct_gap_eV": 0.81, "magnetic_order": "none"}, "structure": {"cell": {"a": 14.076, "b": 4.228, "c": 23.662, "beta": 96.78}, "sites": [["Pb", "2a", 0, 0, 0], ["Pb", "4i", 0.147, 0, 0.5415], ["Pb", "4i", 0.2604, 0, 0.2845], ["Pb", "4i", 0.4798, 0, 0.1629], ["Bi", "4i", 0.257, 0, 0.9139], ["Bi", "4i", 0.4406, 0, 0.6233], ["Se", "2d", 0, 0.5, 0.5], ["Se", "4i", 0.0778, 0, 0.6516], ["Se", "4i", 0.1208, 0, 0.1176], ["Se", "4i", 0.1513, 0, 0.8073], ["Se", "4i", 0.2085, 0, 0.408], ["Se", "4i", 0.3674, 0, 0.0403], ["Se", "4i", 0.3835, 0, 0.7313]], "relaxed_in": "r²SCAN+D3", "starting_structure": "a calculated one from the Materials Project", "before_relaxation": {"space_group": "C2/m", "cell": {"a": 14.303, "b": 4.3, "c": 23.938, "beta": 97.31}, "sites": [["Pb", "2a", 0, 0, 0], ["Pb", "4i", 0.1465, 0, 0.542], ["Pb", "4i", 0.2673, 0, 0.2819], ["Pb", "4i", 0.4892, 0, 0.1632], ["Bi", "4i", 0.2515, 0, 0.9133], ["Bi", "4i", 0.4385, 0, 0.6227], ["Se", "2d", 0, 0.5, 0.5], ["Se", "4i", 0.0767, 0, 0.6525], ["Se", "4i", 0.1264, 0, 0.1182], ["Se", "4i", 0.1423, 0, 0.8068], ["Se", "4i", 0.2078, 0, 0.4104], ["Se", "4i", 0.3684, 0, 0.0399], ["Se", "4i", 0.3769, 0, 0.7303]]}}, "notes_on_the_results": {"notes": ["Relaxed Pb₇Bi₄Se₁₃: space group C2/m, 24 atoms in the primitive cell, 29.14 Å³ per atom, 7.87 g/cm³", "Neighbours: Pb1, Pb2 and Pb4 have 6 Se at 2.89 to 3.37 Å [PbSe₆ octahedron, uneven bonds, angles 84 to 99°]. Pb3 has 7 Se at 2.92 to 3.37 Å. Bi1 and Bi2 have 6 Se at 2.77 to 3.20 Å [BiSe₆ octahedron, uneven bonds, angles 84 to 95°]. Se1 has 4 Pb at 3.04 Å and 2 Bi at 3.13 Å. Se2 has 3 Pb (1 at 2.89 and 2 at 3.34 Å) and 2 Bi at 2.89 Å. Se3 has 2 Bi at 2.88 Å and 3 Pb (1 at 3.09 and 2 at 3.17 Å). Se4 has 1 Bi at 2.77 Å and 4 Pb (2 at 2.95 and 2 at 3.37 Å). Se5 has 2 Bi at 3.01 Å and 4 Pb (2 at 3.08, 1 at 3.10 and 1 at 3.37 Å). Se6 has 3 Bi (2 at 3.03 and 1 at 3.20 Å) and 3 Pb (2 at 3.05 and 1 at 3.14 Å). Se7 has 1 Bi at 2.77 Å and 3 Pb (2 at 2.92 and 1 at 2.97 Å).", "DFT ends in this structure both from the starting structure and from a learned potential's guess.", "Formation energy: −0.573 eV per atom, from fcc Pb (space group Fm-3m), rhombohedral Bi (space group R-3m) and trigonal Se (space group P3_121).", "Magnetism: no moments survive from a start with parallel spins.", "Band gap (r²SCAN+D3): 0.81 eV, direct, at the zone-boundary point k = (1, 0, −0.5). Spin–orbit coupling, which is left out, may narrow or close this gap. In our tests on 266 insulators with bismuth, pooled over methods from PBE and r²SCAN to hybrids and G₀W₀, it took 0.45 eV off the gap in the median, and up to 1.7. Here k is in the reciprocal axes of the conventional cell."]}, "run_times": {"this_calculation": ["The learned potential PET-MAD, first guess at the structure, which DFT may not use (24 atoms): 15 s on 4 vCPUs (AMD EPYC).", "r²SCAN+D3 single point, 3 runs (24 atoms): from 14 s to 22 s (both of those: 20 k-points, spin-polarised) on 16 vCPUs, summing to 55 s.", "r²SCAN+D3 relaxation, 2 runs (24 atoms): 25 s (20 k-points, 6 steps) and 38 s (40 k-points, 7 steps) on 16 vCPUs (AMD EPYC).", "r²SCAN+D3 single point with band energies, 3 runs (24 atoms, 40 k-points): from 13 s (bands at 11 k-points) to 67 s (bands at 98 k-points) on 16 vCPUs, summing to 1.8 min.", "s-dftd3, D3 dispersion energies at several volumes (24 atoms): 2 s on 4 vCPUs (AMD EPYC).", "Together these used 61 vCPU-minutes."]}}